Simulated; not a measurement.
{"formula": "CsIn3", "space_group": "I-4m2", "property": "Pockels effect", "method": {"name": "r²SCAN perturbation theory for χ⁽²⁾, the Raman tensors, the Born charges and the vibrations at Γ, in a clamped cell at 0 K and at low optical frequency", "program": "The DFT code, with our own scripts for combining those by Veithen, Gonze and Ghosez's formula", "known_error": "The error of these figures isn't known, since our tests against measurement counted no such run."}, "caution": "Some of these results are doubtful; see the notes after them.", "structure": {"cell": {"a": 7.128, "c": 16.921}, "sites": [["Cs", "2a", 0, 0, 0], ["Cs", "4f", 0, 0.5, 0.1271], ["In", "2b", 0, 0, 0.5], ["In", "8i", 0.2068, 0, 0.221], ["In", "8i", 0.3035, 0, 0.3911]], "relaxed_in": "r²SCAN", "starting_structure": "a measured one from the Crystallography Open Database"}, "values": {"largest_r_pm_per_V": null, "largest_n3r_pm_per_V": null, "largest_n3r_over_the_permittivity_along_the_field_pm_per_V": null}, "ground_state": {"method": "r²SCAN", "program": "dft", "energy_above_hull_meV_per_atom": 0, "magnetic_order": "none"}, "notes_on_the_results": {"notes": ["This run failed a check, so its figures are only in these notes, as calculated, and aren't given as values. In r²SCAN the gap is only 0.15 eV, under our limit of 0.3 eV, below which a response of third order may be far off. In r²SCAN the least direct gap is only 0.32 eV, under our limit of 0.7 eV, below which a response of third order depends strongly on the gap, and may not be converged.", "The electrons' response keeps r²SCAN's own gap, which is about 0.5 eV on its k-mesh, though a mesh can miss the band edges. The cell is clamped, as above its acoustic resonances, so the part that a piezoelectric strain adds is left out.", "r in pm/V, with its electrons' and its ions' parts in brackets, and x, y and z along a, b and c: r₅₁ = −8.18 (−7.48, −0.69), r₁₃ = −6.22 (−4.29, −1.93), and symmetry gives the rest.", "The largest coefficient for any polarisation of the light and direction of the field is 8.84 pm/V, for light polarised at θ = 50° from z and φ = 0° from x, and a field at θ = 66° from z and φ = 0° from x. The clamped permittivity along that field is 44.3.", "Of that coefficient, taken as positive, the electrons give +7.76 pm/V and the ions +1.08. The ions' largest parts come from the vibrations at 50 cm⁻¹ (+0.46 pm/V, with its kinetic energy 71% on In and 29% on Cs), 105 cm⁻¹ (+0.26 pm/V, with 98% on In) and 41 cm⁻¹ (+0.21 pm/V, with 82% on Cs and 18% on In).", "The electrons' refractive index n at low frequency is 6.495 for light polarised across c and 4.916 along it. A field E changes the refractive index n by −n³rE/2.", "The product n³r reaches 1840 pm/V, for light polarised at θ = 68° from z and φ = 0° from x, and a field at θ = 47° from z and φ = 0° from x. There n is 6.170 and r is 7.83 pm/V, of which the electrons give +6.36 pm/V and the ions +1.48. The ions' largest parts come from the vibrations at 105 cm⁻¹ (+0.62 pm/V, with its kinetic energy 98% on In) and 41 cm⁻¹ (+0.51 pm/V, with 82% on Cs and 18% on In).", "The ratio of n³r to the clamped permittivity along the field reaches 62.2 pm/V, for light polarised along a and a field along c. There n is 6.495, the clamped permittivity is 27.4, and r is 6.22 pm/V, of which the electrons give +4.29 pm/V and the ions +1.93. The ions' largest parts come from the vibrations at 105 cm⁻¹ (+1.07 pm/V, with its kinetic energy 98% on In) and 41 cm⁻¹ (+0.88 pm/V, with 82% on Cs and 18% on In).", "The remaining notes are on the crystal's structure and ground state.", "In r²SCAN, a gap as narrow as this crystal's is often half the real one, or less."]}, "run_times": {"this_property": ["r²SCAN DFPT Raman tensors and χ⁽²⁾ with their ground state (12 atoms, 4×4×4 k-mesh, 8×8×8 k-mesh for the density and further k-points of its own for the field's response): 3.3 h on 16 vCPUs (Intel Xeon).", "r²SCAN DFPT Γ-point phonons, permittivity and Born charges with their ground state (12 atoms, 147 k-points, 1,176-point k-mesh for the density and further k-points of its own for the field's response): 8.8 min on 16 vCPUs (AMD EPYC).", "Together these used 55 vCPU-hours."]}}